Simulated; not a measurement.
{"fragment": "SiH", "formula": "SiH", "face": "W(110)", "about": "Part of a network of reactions for the thermal atomic layer deposition of W on itself. The slab was cut from the crystal at rev-vdW-DF2's lattice (a = 3.172 Å), and is 6.7 Å thick, with its lowest 50% of atoms held. In rev-vdW-DF2's tests of this slab with Cl, CO and an adatom, a finer k-mesh than the energies' moved an energy of adsorption by up to 0.04 eV (2.1%), a wider cell (where the site was the same) by 0.010 eV (0.5%), and more held layers by 0.02 eV (0.8%), where the percentages are of those energies' mean size.", "method": "Plane-wave PAW DFT. rev-vdW-DF2 made the structures and vibrations, from starts that learned potentials proposed, and r²SCAN+rVV10, optB88-vdW and RPBE are single points on those structures. optB88-vdW is close kin to rev-vdW-DF2, so their agreement shows little, and RPBE has no dispersion, so it binds large fragments too weakly. A star marks what is adsorbed. Each fragment is alone in its cell on a clean face, where a film that grows is crowded and rough. Energies are electronic, with no zero-point energy unless they say so. The slab is W64, with its lowest 32 atoms held, in a cell of 1.14 nm² by 22.5 Å, with a dipole correction. Its k-mesh is 3×3 for structures and 3×3 for energies, which are extrapolated from a Gaussian smearing of 0.2 eV. Each energy had a search for lower electronic states. rev-vdW-DF2's also tested for a magnet, and the other methods have spin only where it found one. Free molecules and solids were relaxed in rev-vdW-DF2 too, in cells and meshes of their own, and each method has one cutoff for them and the slab. Atoms count as bonded within 1.22 times the sum of their covalent radii plus 0.1 Å, and hollows of different stacking aren't told apart. Wavenumbers are with the slab held still, so by the reduced mass the stretch of a bond to one of its atoms is too low, by up to about half where that atom is much the lighter.", "search": "The learned potential PET-MAD relaxed 32 starts, which were made by docking it at random sites. It then tried 16 changes to the lowest. Another learned potential relaxed 48 more starts. DFT relaxed 2 of the proposed structures.", "known_errors": ["Against 9 binding energies of H, O and small molecules on Ru, Rh and Ir, derived from measurements, the mean absolute error was 0.33 eV (29% of the mean size) in rev-vdW-DF2, 0.49 (43%) in r²SCAN+rVV10, 0.33 (29%) in optB88-vdW and 0.29 (25%) in RPBE. In rev-vdW-DF2, all of them were too strong. RPBE's error is mostly that of NH₃ and two alkanes, which it binds too weakly or not at all. In rev-vdW-DF2, 7 differences between them of over 0.2 eV (0.61 on average) were 25% off, and 100% had the right sign. So rev-vdW-DF2 missed our pass mark (0.2 eV and 25%, with differences under 50% off and 85% right in sign). Trends between faces are barely tested. No measured case had a halogen, a precursor or a large ligand, or was on Mo or a compound.", "A random 75 early fragments were searched again, about three times as hard and from another seed. In rev-vdW-DF2 that found a state over 0.1 eV lower (3% of a mean formation energy) in 6 of them, by at most 0.8 eV. The larger ones among them had had about 50 to 65 starts on PET-MAD, where later ones have 112."], "first_starts_that_became_something_else_on_PET-MAD": {"H* + Si*": 15}, "formation_energy_eV": {"reaction": "SiH4(g) → SiH* + 1.5 H2(g)", "rev-vdW-DF2": -1.68, "r²SCAN+rVV10": -1.9, "optB88-vdW": -1.54, "RPBE": -1.4, "range": "0.50 eV, 31% of their mean size (0.36 eV without RPBE)", "signs": "agree"}, "in_rev-vdW-DF2": {"bonded": "Si to 4 W", "bonds_to_the_slab_Å": {"Si1–W(s)": [2.47, 2.47, 2.81, 2.81]}, "own_bonds_Å": {"Si1–H2": 1.5}, "bader_charge_e": -0.29, "bader_charges_e": {"Si1": 0.32, "H2": -0.61}, "work_function_eV": {"clean": 5.02, "with_it": 4.99}, "d_band_centre_of_the_bonded_atoms_when_clean_eV": 0.0, "largest_move_of_a_slab_atom_Å": 0.1, "wavenumbers_cm-1": "139 255 361 450 456 2103", "poses_and_their_eV_above_it_on_the_structures_mesh": [["Si to 4 W", 0.0], ["Si to 4 W; H to 1 W", 0.3]], "structure_Å": "Si1 0.00 0.00 1.81; H2 0.00 0.00 3.31; W(s) -0.97 -1.37 0.00; W(s) -1.80 1.27 0.08; W(s) 1.80 -1.28 0.08; W(s) 0.97 1.37 0.00"}, "run_times": ["a search for a fragment's poses with the learned potential PET-MAD (66 atoms): 103 s on 16 vCPUs (Intel Xeon).", "relaxations with a learned potential, and not DFT (66 atoms): 4 s on one shared H100.", "rev-vdW-DF2 relaxation of a slab, 3 runs (64 to 66 atoms): 78 to 112 s each on 16 vCPUs (AMD EPYC, Intel Xeon).", "rev-vdW-DF2 single point on a slab, with a search for lower electronic states, 3 runs (64 to 66 atoms): 35 to 862 s each on 16 vCPUs (AMD EPYC, Intel Xeon).", "r²SCAN+rVV10 single point on a slab, with a search for lower electronic states, 2 runs (64 to 66 atoms): 152 to 196 s each on 16 vCPUs (AMD EPYC, Intel Xeon).", "optB88-vdW single point on a slab, with a search for lower electronic states, 2 runs (64 to 66 atoms): 39 to 75 s each on 16 vCPUs (AMD EPYC).", "RPBE single point on a slab, with a search for lower electronic states, 2 runs (64 to 66 atoms): 36 to 73 s each on 16 vCPUs (AMD EPYC).", "rev-vdW-DF2 force constants of an adsorbate by finite differences in the DFT code (66 atoms): 582 s on 16 vCPUs (Intel Xeon)."]}